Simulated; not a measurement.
{"conductor": "OsAl (CsCl type)", "fault": "Al-rich antiphase boundary on (1 0 0), with the vector 1/2[1 -1 1]", "series": ["Planar faults in OsAl (CsCl type)", "The Al-rich antiphase boundary on (1 0 0), with the vector 1/2[1 -1 1], in CsCl type conductors"], "method_of_the_energies": "Plane-wave PAW DFT in our DFT code, at 0 K, without vibrations or spin–orbit coupling. The periodic cell has 26 atoms, and two faults about 19 Å apart, which an inversion makes alike. r²SCAN relaxed its atoms (to 0.015 eV/Å, on a coarser mesh, and without the program's test for saddles) and its third vector. The energies are single points on a mesh of 1,344 k-points in the whole zone, in 2 layers along the normal, with a Gaussian smearing of 0.15 eV extrapolated to none, and with the search for lower electronic states on. Those in PBEsol and RPBE are on r²SCAN's structures, scaled evenly to each method's own bulk volume. The plane waves fade out smoothly around 540 eV in r²SCAN, 450 eV in PBEsol and 450 eV in RPBE. The fault's energy is the excess over the perfect crystal, on the same k-points in the plane, so that much of their error cancels. This fault is off the crystal's composition, so its energy depends on the chemical potential of Al. It's given at that of elemental Al, the highest possible, at which the compound needn't be stable. It rises by 1.78 J/m² for each eV by which that potential is lower. Its negative value means that the compound isn't stable beside elemental Al.", "method_of_the_resistance": "Landauer transmission at zero bias between two semi-infinite perfect crystals, from plane-wave PAW DFT in our DFT code, in r²SCAN, PBEsol, LAK (the meta-GGA of Lebeda, Aschebrock and Kümmel) and PBEsol+SOC (with spin–orbit coupling), all on one structure. The junction's potential comes from a slab of 34 atoms, with about 15 Å or more of each crystal, k-points that span 38 Å or more, a Gaussian smearing of 0.1 eV and no search for lower electronic states. The program then solved that slab again with Fermi–Dirac occupations at 300 K, on k-points that it chose for an error of 2% in the resistance (676 inequivalent ones in r²SCAN, where the table of runs counts the first run's). Each crystal's potential comes from a bulk run of its own. The plane waves fade out smoothly around 540 eV in r²SCAN, 330 eV in PBEsol, 570 eV in LAK and 330 eV in PBEsol+SOC. The conductance per area, G, is averaged over the electrons' energies at 300 K, with the atoms at rest, and is summed over 1,099 inequivalent k-points in r²SCAN, which the program refined. With G₁ and G₂ the perfect crystals' ballistic conductances, the specific resistance is 1/G − (1/G₁ + 1/G₂)/2, a formula that takes the arriving electrons' directions to be randomised. 1 fΩ m² is 10⁻¹⁵ Ω m². The junction is one fault of the periodic cell, cut midway to the next on each side, and not relaxed again.", "structure_found_by": "The crystal above a plane was moved by the vector, which has a part along the normal, so that atomic layers are missing or doubled there. The plane's place was chosen to leave it Al-rich. r²SCAN relaxed that from a shaken start, in its smallest repeat. So it's the sharp fault, with no search for a wider or rebuilt one.", "tests": "For four faults in Cu, Ru and NiAl, a cell about 1.5 times as long, on finer meshes, changed the energy by under 1% and the resistance by under 3%. On 15 ordered grain boundaries in 11 conductors, 25 Å of each crystal in the slab changed the resistance by at most 0.5%. As a second code, SIESTA with TBtrans repeated 21 of our smaller general boundaries and faults in PBEsol, on the same structures and by the same formula. Of those, 9 had guests, and all were drawn at random. Our DFT code's whole resistance differed from SIESTA's by a median 0.9%, and by at most 19%.", "lab_check": "We found no usable measurement of the resistance of a boundary or fault in such a compound. On elemental metals' clean boundaries this method missed its lab check, as in earlier studies, since real polycrystals resisted up to several times as much. These energies haven't been compared with measurements.", "geometry": {"r²SCAN_lattice_constants_A": [2.998, 2.998, 2.998], "further_slide_as_it_relaxed_A": 0.0, "Al_atoms_beyond_the_formula's_per_nm2": 11.1}, "energy_at_the_chemical_potential_of_elemental_Al_J_m2": {"r²SCAN": -1.418, "PBEsol": -1.173, "RPBE": -1.146}, "resistance": {"r²SCAN": {"specific_resistance_fOhm_m2": 2.86, "conductance_per_fOhm_m2": 0.2738, "perfect_crystal's_ballistic_conductance_per_fOhm_m2": 1.26, "percent_of_channels_reflected": 78.3, "program's_estimate_of_the_k_sum's_error_in_the_conductance_percent": 1.6}, "PBEsol": {"specific_resistance_fOhm_m2": 2.89, "conductance_per_fOhm_m2": 0.2715, "perfect_crystal's_ballistic_conductance_per_fOhm_m2": 1.26, "percent_of_channels_reflected": 78.4, "program's_estimate_of_the_k_sum's_error_in_the_conductance_percent": 1.5}, "LAK": {"specific_resistance_fOhm_m2": 2.95, "conductance_per_fOhm_m2": 0.2668, "perfect_crystal's_ballistic_conductance_per_fOhm_m2": 1.25, "percent_of_channels_reflected": 78.7, "program's_estimate_of_the_k_sum's_error_in_the_conductance_percent": 1.6}, "PBEsol+SOC": {"specific_resistance_fOhm_m2": 3.39, "conductance_per_fOhm_m2": 0.2371, "perfect_crystal's_ballistic_conductance_per_fOhm_m2": 1.21, "percent_of_channels_reflected": 80.4, "program's_estimate_of_the_k_sum's_error_in_the_conductance_percent": 1.7}}, "its_range_across_methods_as_percent_of_their_mean": 17.6, "resistivity_that_one_such_fault_across_a_line_every_10_nm_would_add_uOhm_cm": {"r²SCAN": 28.6, "PBEsol": 28.9, "LAK": 29.5, "PBEsol+SOC": 33.9}, "copper_by_the_same_methods": {"of": "the mean of six asymmetric high-angle grain boundaries", "specific_resistance_fOhm_m2": {"r²SCAN": 0.185, "PBEsol": 0.184, "LAK": 0.19}, "this_one's_over_that": {"r²SCAN": 15, "PBEsol": 16, "LAK": 16}}, "the_fault": {"about": "In r²SCAN, against the perfect crystal with as many atoms, so that the excess volume and the changes in pairs include the change of composition. An atom is disturbed if its dozen or so nearest neighbours lie, as a root mean square, over 0.26 Å from their places on either side, where one of the wrong element counts as missing.", "repeat's_area_A2": 9.0, "excess_volume_A3_per_A2": -0.16, "disturbed_atoms_per_nm2": 44.5, "thickness_of_their_layer_A": 4.2, "change_in_pairs_within_2.8_A_per_nm2": {"Al–Al": 44.5, "Al–Os": -44.5, "Os–Os": 0.0}, "shortest_distances_A": {"Al–Al": {"here": 2.66, "in_the_bulk": 3.0}, "Al–Os": {"here": 2.5, "in_the_bulk": 2.6}, "Os–Os": {"here": 2.99, "in_the_bulk": 3.0}}, "roomiest_hole's_distance_to_its_atoms_A": {"here": 1.7, "in_the_bulk": 1.68}}, "structure": {"repeat_in_the_plane_A": [[2.9976, 0.0, 0.0], [0.0, 2.9976, 0.0]], "lower_crystal": {"fills_the_heights_below_A": -0.749, "vectors_A": [[-2.9976, 0.0, 0.0], [0.0, -2.9976, 0.0], [0.0, 0.0, 2.9976]], "atoms_A": [["Al", 0.0, 0.0, 0.0], ["Os", -1.499, -1.499, 1.499]]}, "atoms_between_A": [["Al", 0.0, 0.0, 0.0], ["Os", 1.499, 1.499, 1.494], ["Al", 0.0, 0.0, 3.001], ["Os", 1.499, 1.499, 4.495], ["Al", 0.0, 0.0, 5.998], ["Os", 1.499, 1.499, 7.538], ["Al", 0.0, 0.0, 8.855], ["Al", 1.499, 1.498, 10.469], ["Os", 0.0, 0.0, 11.786], ["Al", 1.499, 1.498, 13.326], ["Os", 0.0, -0.001, 14.829], ["Al", 1.499, 1.498, 16.324], ["Os", 0.0, -0.001, 17.83], ["Al", 1.499, 1.498, 19.324]], "upper_crystal": {"fills_the_heights_above_A": 20.074, "vectors_A": [[-2.9976, 0.0, 0.0], [0.0, -2.9976, 0.0], [0.0, 0.0, 2.9976]], "atoms_A": [["Al", 1.499, 1.498, 19.324], ["Os", 0.0, -0.001, 20.823]]}}, "run_times": ["r²SCAN relaxation of the bulk, in our DFT code (2 atoms): 8 s on one H100.", "r²SCAN relaxation of the faulted cell, in our DFT code (26 atoms): 63 s on 16 vCPUs (Intel Xeon).", "r²SCAN single points of the grains' perfect crystals, in our DFT code, 2 runs (2 atoms): 23 to 106 s each on 16 vCPUs (AMD EPYC 9755, Intel Xeon).", "r²SCAN single point of the bicrystal, in our DFT code (26 atoms): 282 s on 32 vCPUs (Intel Xeon).", "PBEsol relaxation of the bulk, in our DFT code, 2 runs (1 to 2 atoms): 5 to 8 s each on 16 vCPUs (AMD EPYC, Intel Xeon).", "PBEsol single point of the bicrystal, in our DFT code (26 atoms): 186 s on 16 vCPUs (AMD EPYC).", "PBEsol single points of the grains' perfect crystals, in our DFT code (2 atoms): 126 s on 16 vCPUs (Intel Xeon).", "RPBE relaxation of the bulk, in our DFT code, 2 runs (1 to 2 atoms): 6 to 9 s each on 16 vCPUs (AMD EPYC, Intel Xeon).", "RPBE single point of the bicrystal, in our DFT code (26 atoms): 343 s on 16 vCPUs (Intel Xeon 6975P-C).", "RPBE single points of the grains' perfect crystals, in our DFT code (2 atoms): 63 s on 16 vCPUs (AMD EPYC 9755).", "r²SCAN relaxation of the bulk, in our DFT code (1 atoms): 6 s on 16 vCPUs (AMD EPYC).", "r²SCAN single point of elemental Al, in our DFT code (1 atoms): 21 s on 16 vCPUs (Intel Xeon).", "PBEsol single point of elemental Al, in our DFT code (1 atoms): 6 s on 16 vCPUs (AMD EPYC).", "RPBE single point of elemental Al, in our DFT code (1 atoms): 6 s on 16 vCPUs (AMD EPYC).", "r²SCAN transmission in our DFT code (34 atoms): 423 s on 32 vCPUs (Intel Xeon).", "PBEsol transmission in our DFT code (34 atoms): 331 s on 32 vCPUs (Intel Xeon).", "LAK transmission in our DFT code (34 atoms): 397 s on 32 vCPUs (Intel Xeon).", "PBEsol+SOC transmission in our DFT code (34 atoms): 799 s on 32 vCPUs (AMD EPYC)."]}